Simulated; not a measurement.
{"formula": "CaPd3Ga2", "space_group": "P6/mmm", "property": "optical response and colour of a metal", "method": {"name": "r²SCAN", "program": "dft", "known_error": "In our tests on 21 metals, its reflectance near 633 nm missed the measured one by 4 percentage points in the median, but by 19 to 28 in copper, TiN and AuAl₂, and in an earlier test by 38 in VN."}, "notes": ["The spectrum is that of independent particles, without local fields or spin–orbit coupling. The free electrons' damping isn't calculated, but taken as 0.1 eV. The transitions between bands are smeared by 0.1 eV, and their lifetimes, which would smooth peaks and dips, are left out.", "A reflectance is a flat surface's at normal incidence, and the colour is that of its mirror reflection in daylight. They and ε are means over polarisations. The film is free-standing and has that mean ε, and the sunlight is AM1.5G. The sphere is far smaller than the wavelength, and a value for a range is a mean over photon energy. The dip is the lowest clear local minimum from 390 to 750 nm, and its place is only rough.", "The lowest plasmon is taken as the first energy at which ε₁ rises through zero with an ε₂ under 2, or under 5 if that zero is sharp. The strongest peak of energy loss can lie far higher. Over 8 eV ε₁ often grazes zero, so the plasmon can be many eV wide, and another zero could have counted. Its energy hasn't been tested against measurement."], "values": {"unscreened_plasma_energy_of_free_electrons_eV": 5.17, "least_unscreened_plasma_energy_over_polarisations_eV": 2.57, "polarisation_of_plasmon_and_onset": "along c", "lowest_plasmon_eV": 12.33, "interband_onset_eV": null, "reflectance_percent": {"450 nm": 53, "550 nm": 67, "633 nm": 70, "650 nm": 69}, "permittivity_at_633_nm": {"ε1": -12, "ε2": 16}, "dip_in_reflectance": {"wavelength_nm": 720, "reflectance_percent": 66}, "interband_ε2": {"0.5 eV": 40, "0.75 eV": 35, "1 eV": 34, "1.25 eV": 39, "1.5 eV": 20, "2 eV": 14, "3 eV": 5.6, "5 eV": 5.0}, "plasmonic_quality_−ε1/ε2_at_633_nm": 0.76, "colour_CIELAB": {"L*": 85, "a*": -1, "b*": 12, "C*": 12}, "sunlight_absorbed_by_an_opaque_piece_percent": 35, "daylight_through_a_10_nm_film_percent": 37, "width_of_hyperbolic_range_eV": 0.0, "absorption_of_a_small_sphere_in_water_um2_per_um3": {"400 to 700 nm": 25, "700 to 1350 nm": 4.3}, "mean_interband_ε2_from_800_to_2500_nm": 34}, "structure": {"cell": {"a": 5.6, "c": 3.929}, "sites": [["Ca", "1a", 0, 0, 0], ["Pd", "3g", 0.5, 0, 0.5], ["Ga", "2c", "1/3", "2/3", 0]], "relaxed_in": "r²SCAN", "starting_structure": "a calculated one from the Open Quantum Materials Database"}, "ground_state": {"method": "r²SCAN", "program": "dft", "energy_above_hull_meV_per_atom": 11, "magnetic_order": "none"}, "notes_on_the_results": {"notes": ["The free electrons' plasma energy is 5.17 eV (2.6 across c and 8.2 along c). The plasmon is given for light polarised along c, where the crystal conducts best. That polarisation's ε₁ first rises through zero at 6.26 eV, but with an ε₂ of 3.6 that is too damped to count as a plasmon. With such a loss a zero counts only if its width is under a fifth of its energy, and this one's width is 1.28 eV. The lowest zero that is sharp, or has little loss, is the plasmon at 12.33 eV.", "Up to 8 eV, the mean ε₂ of the transitions between bands has a local peak of 8.6 at 3.7 eV. For light polarised along c, the ε₂ of the transitions between bands is already over 1 at 0.3 eV, the lowest energy that is looked at, so no onset is given. A clear window, in which it stays under 1 just above the plasmon, is looked for only where the plasmon lies under 5 eV.", "At 633 nm, by axis, ε is −6.8 + 20i across c and −23 + 7.6i along c. Depending on the polarisation, it reflects 61% across c and 88% along c, a contrast of 27 points.", "Between 0.5 and 5 eV, a small sphere of it in water absorbs with its most prominent peak at 3.00 eV, where its cross-section for each volume is 62 μm² per μm³ and ε is −4.0 + 2.6i for the polarisation that absorbs most. The sphere's plasmon needs ε₁ near −3.5 and a small ε₂.", "From 2.75 eV to 3.74 eV, ε₁ is negative for one polarisation and positive for another, and that is the widest of several such stretches. But to count as hyperbolic it has to be larger in size than ε₂ in both, and no such range is 0.05 eV wide. Within that stretch it comes nearest at 3.20 eV, where ε is 2.2 + 7.7i across c and −1.6 + 4.9i along c.", "The remaining notes are on the crystal's structure and ground state.", "The crystal lies 11 meV per atom above another structure of this formula, one from our own calculations in space group Imma."]}, "run_times": {"this_property": ["r²SCAN single point with independent-particle optics (6 atoms, 704 k-points, 98 bands, k·p interpolation between the k-points): 62 s on 4 vCPUs (AMD EPYC)."]}}